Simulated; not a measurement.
{"formula": "TiCrP", "space_group": "P-62m", "property": "plasma frequency and Fermi velocity", "method": {"name": "r²SCAN", "program": "The DFT code and BoltzTraP2 26.3.1", "known_error": "In our tests on 28 metals, its plasma frequencies missed the measured ones by 13% in the median and were mostly too high, most of all in the magnets Fe and FeSn, at 1.7 and 2.6 times the measured."}, "notes": ["BoltzTraP2 interpolated the bands from 1008 irreducible k-points. The sums over the Fermi surface are at 300 K, without spin–orbit coupling. The plasma frequency is Drude's, unscreened. All electrons are taken to have one mean free path λ, which isn't calculated. Correlations that make electrons heavier are left out.", "These are the figures of the magnetic order that is given, and can change much with that order."], "caution": "The crystal's structure or ground state is in some doubt; see the notes after the results.", "structure": {"cell": {"a": 6.378, "c": 3.235}, "sites": [["Ti", "3f", 0.4048, 0, 0], ["Cr", "3g", 0.7466, 0, 0.5], ["P", "1a", 0, 0, 0], ["P", "2d", "1/3", "2/3", 0.5]], "relaxed_in": "r²SCAN", "starting_structure": "a measured one from the Crystallography Open Database"}, "values": {"plasma_frequency_eV": 1.95, "rms_fermi_velocity_1e5_m_per_s": 2.17, "resistivity_times_mean_free_path_1e-16_ohm_m2": 29.7, "lowest_plasma_frequency_eV": 1.7, "highest_plasma_frequency_eV": 2.37, "resistivity_times_mean_free_path_along_best_axis_1e-16_ohm_m2": 19.5, "resistivity_times_mean_free_path_along_worst_axis_1e-16_ohm_m2": 40.4, "spin_polarisation_of_current_percent": -42}, "ground_state": {"method": "r²SCAN", "program": "dft", "energy_above_hull_meV_per_atom": 0, "magnetic_order": "ferromagnetic"}, "notes_on_the_results": {"notes": ["The plasma frequency is 1.70 eV in the ab plane and 2.37 along c, with a root mean square of 1.95.", "The resistivity times λ is 40.4 × 10⁻¹⁶ Ω m² in the ab plane and 19.5 along c, with a harmonic mean of 29.7.", "The mean plasma frequency is 1.05 eV for the majority spin and 1.64 eV for the minority spin, which add in squares. In these sums the two spins have 0.07 and 0.32 states per eV and atom, with root-mean-square velocities of 2.82 and 2.01 × 10⁵ m/s. With one relaxation time, the current's spin polarisation is 42%, in favour of the minority spin.", "The remaining notes are on the crystal's structure and ground state.", "Learned potentials relaxed some other structures of this formula and put them higher, and DFT didn't calculate them, so one may still be lower.", "DFT often gives a metal weak moments that the real one lacks, so this one's may not be real."]}, "run_times": {"this_property": ["r²SCAN single point with band energies, 8 runs (9 atoms, 1,024 k-points, spin-polarised): from 23 s (bands at 80 k-points) to 1.8 min (bands at 405 k-points) on 16 vCPUs, summing to 7.5 min.", "BoltzTraP2, band interpolation and Boltzmann transport, 4 runs (9 atoms): from 3 s (10 bands, 80 irreducible k-points) to 9 s (11 bands, 1,008 irreducible k-points) on 4 vCPUs (AMD EPYC), summing to 19 s.", "Together these used 2.0 vCPU-hours."]}}